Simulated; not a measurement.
{"formula": "KAg3TiS4", "space_group": "P-43m", "property": "spin–orbit splittings at the band edges", "method": {"name": "r²SCAN with spin–orbit coupling", "program": "dft", "known_error": "In our tests on 11 semiconductors with no atom heavier than tellurium, r²SCAN's split-off energies were typically 5% under the measured ones (in Carrier and Wei, arXiv:cond-mat/0403409), while its gaps are usually too narrow, and its spin splittings have had only one test against measurement (Sakano et al., arXiv:1205.3005)."}, "notes": ["The bands, and so the gap, were made self-consistent with spin–orbit coupling, with no atom moved.", "The remaining notes are on the crystal's structure and ground state.", "r²SCAN+rVV10 puts Cu's and Ag's filled d levels too high, so such a compound's gap is typically 0.6 to 1.1 eV too narrow, and can close."], "structure": {"cell": {"a": 6.118}, "sites": [["K", "1a", 0, 0, 0], ["Ag", "3c", 0, 0.5, 0.5], ["Ti", "1b", 0.5, 0.5, 0.5], ["S", "4e", 0.2837, 0.2837, 0.2837]], "relaxed_in": "r²SCAN+rVV10", "starting_structure": "a calculated one, made by putting other elements into a structure from the Materials Project or the Crystallography Open Database and relaxing it with the learned potential PET-OMat"}, "values": {"r²SCAN_gap_without_the_coupling_eV": 1.8, "r²SCAN_gap_with_the_coupling_eV": 1.74, "valence_top_at": "R", "conduction_bottom_at": "Γ", "valence_split_off_energy_eV": 0.075, "valence_spin_splitting_meV": 0, "valence_spin_splitting_coefficient_α_eV_Å": "under 0.05", "conduction_spin_splitting_meV": 0, "conduction_spin_splitting_coefficient_α_eV_Å": "under 0.05"}, "ground_state": {"method": "r²SCAN+rVV10", "program": "dft", "energy_above_hull_meV_per_atom": 9, "magnetic_order": "none"}, "notes_on_the_results": {"notes": ["Without the coupling, the valence edge at R is a threefold level. With it, the edge there is twofold, counting spins, and a fourfold level lies 75 meV lower, which is the split-off energy. The coupling has the reverse of its sign in p orbitals, so papers often give this energy a minus sign.", "Without the coupling, the conduction edge isn't a threefold level that lies clear of the other bands, so it gets no split-off energy.", "Spins at the valence edge: the band's two branches lie within 1 meV of each other. Near R they have no splitting that is linear in k, or one with a coefficient under 0.05 eV Å.", "Spins at the conduction edge: the band's two branches lie within 1 meV of each other. Near Γ they have no splitting that is linear in k, or one with a coefficient under 0.05 eV Å."]}, "run_times": {"this_property": ["r²SCAN single point, 2 runs (9 atoms): 7 s (54 k-points) and 19 s (256 k-points) on 4 vCPUs (Intel Xeon).", "r²SCAN single point with band energies, 2 runs (9 atoms, 54 k-points): 14 s (bands at 11 k-points) and 17 s (bands at 19 k-points) on 4 vCPUs (Intel Xeon).", "r²SCAN+SOC single point with band energies (9 atoms, 54 k-points, with a search for the band edges over many further k-points): 11 s on 16 vCPUs (AMD EPYC).", "Together these used 6.7 vCPU-minutes."]}}